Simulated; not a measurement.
{"formula": "Cr4GaAl", "space_group": "Cmmm", "property": "orbital make-up of the electronic states", "method": {"name": "r²SCAN, with Löwdin's projections of the states", "program": "our DFT code", "known_error": "In our tests on 61 crystals, our DFT code and VASP agreed within 0.05 eV on a centre and 1 point on a share nine times in ten, but another choice of orbitals often changes a share by 10 to 60% of itself, and typically moves a centre by 0.1 eV, or by 0.3 for an early metal's d and 0.7 for a metal's p."}, "notes": ["Our DFT code projects the states on free atoms' orbitals, made orthogonal by Löwdin's method, and our own script averages over energy, so counts and shares are approximate.", "A shell's centre is the mean energy of the middle 80% of its filled states, over all its element's atoms, and its marks are the means around their 10% and 90% points. Its count includes its share of the bonds, so a formally empty shell has one too.", "Energies are from the Fermi level, and states are counted down to −17 eV. A shell may have gaps between its marks, so its centre is a mean and needn't be a level. Weight in a distant band can pull a mark far out, and the centre too.", "Densities of states are of both spins, and are converged to about 5%, except beside narrow peaks and in dips. Those at the Fermi level are averaged over about 0.1 eV, so beside a steep edge they take in its tail.", "The rest of the states lies in shells that aren't named, such as most elements' outer s, or in no orbital, as between the atoms. Most metals' empty p shells aren't projected on, so their neighbours' counts and shares take in part of that weight.", "The remaining notes are on the crystal's structure and ground state.", "r²SCAN puts the magnetic metals Cr, Fe and Co too low in energy beside many of their compounds, so one that has been made can seem unstable, most of all where that element is among its competing phases.", "r²SCAN can give a metal moments that are too large, or that the real one lacks, and can choose the wrong order."], "structure": {"cell": {"a": 4.27, "b": 8.842, "c": 4.27}, "sites": [["Cr", "4i", 0, 0.3265, 0], ["Cr", "4j", 0, 0.1741, 0.5], ["Ga", "2a", 0, 0, 0], ["Al", "2c", 0.5, 0, 0.5]], "relaxed_in": "r²SCAN", "starting_structure": "a calculated one from the Alexandria database"}, "values": {"filled_shells": {"Cr 3d": {"electrons_per_atom": 5.1, "centre_eV": -2.64, "lower_mark_eV": -4.5, "upper_mark_eV": -1.4}, "Ga 4s": {"electrons_per_atom": 1.1, "centre_eV": -7.84, "lower_mark_eV": -9.8, "upper_mark_eV": -3.9}, "Ga 4p": {"electrons_per_atom": 2.5, "centre_eV": -3.98, "lower_mark_eV": -7.1, "upper_mark_eV": -1.7}, "Al 3p": {"electrons_per_atom": 2.3, "centre_eV": -3.88, "lower_mark_eV": -7.9, "upper_mark_eV": -1.5}}, "states_at_the_fermi_level_per_eV_per_atom": 0.18, "mean_states_per_eV_per_atom_in_ranges_from_the_fermi_level": {"−1.5 to 0 eV": 0.32, "−0.3 to 0 eV": 0.11, "0 to 0.3 eV": 0.41, "0 to 1.5 eV": 1.07}, "shares_at_the_fermi_level_percent": {"Cr 3d": 90, "Al 3p": 1, "Ga 4p": 1, "Ga 4s": 1, "the rest": 6}, "states_at_the_fermi_level_per_eV_per_atom_of_its_element": {"Cr 3d": 0.24, "Ga 4s": 0.008, "Ga 4p": 0.015, "Al 3p": 0.015}}, "ground_state": {"method": "r²SCAN", "program": "our DFT code", "energy_above_hull_meV_per_atom": 23, "magnetic_order": "antiferromagnetic"}, "notes_on_the_results": {"notes": ["Within 1.5 eV of the Fermi level the density of states, per eV and atom and averaged over about 0.1 eV, is highest (1.68) at +0.70 eV. It stays above half of that from +0.33 to +1.38 eV. Within 1.5 eV of the Fermi level it is lowest (0.11) at −0.10 eV.", "The remaining notes are on the crystal's structure and ground state.", "Another structure of this formula, one from OQMD in space group P4/mmm, lies 6 meV per atom below the crystal."]}, "run_times": {"this_property": ["Our DFT code, r²SCAN single point with density of states (12 atoms, 256 k-points, 1,800-point k-mesh for the density of states, spin-polarised): 35 s on 16 vCPUs (AMD EPYC)."]}}